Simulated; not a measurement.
{"formula": "CaGeTe2", "space_group": "Pm", "property": "large polarons", "method": {"name": "r²SCAN+rVV10, by Fröhlich's model and Feynman's solution of it, from the band masses, the Born charges and the vibrations at Γ, with the response to a field in r²SCAN", "program": "dft", "known_error": "In our tests on six simple semiconductors and halides, the electrons' coupling lay within 20% of the value that follows from measurements in five (listed by Devreese, arXiv:cond-mat/0004497) and was half of it in CuCl (whose measured phonon we took from memory), and holes, edges of d or f bands and compounds of Pb, Bi or Po weren't tested."}, "notes": ["Spin–orbit coupling is left out. Where an edge is made of the levels of Te, other than s levels, it can change that carrier's mass severalfold, and the other values change with the mass.", "Masses are in electron masses, at the polar phonons' energy from each band edge, and α is the Fröhlich coupling. The model leaves out short-range forces, which can trap a carrier whatever its α.", "Here k is in the reciprocal vectors of the cell that is given.", "The remaining notes are on the crystal's structure and ground state.", "Without spin–orbit coupling, a narrow gap in r²SCAN+rVV10 of a compound of Sb, Te, Hg or Tl can be too wide as well as too narrow."], "caution": "Some of these results are doubtful; see the notes after them.", "structure": {"cell": {"a": 4.486, "b": 4.326, "c": 6.294, "beta": 92.11}, "sites": [["Ca", "1a", 0, 0, 0], ["Ge", "1b", 0.4257, 0.5, 0.5452], ["Te", "1a", 0.0147, 0, 0.5034], ["Te", "1b", 0.4964, 0.5, 0.988]], "relaxed_in": "r²SCAN+rVV10", "starting_structure": "a calculated one from the Alexandria database"}, "values": {"electron_frohlich_coupling": null, "electron_polaron_binding_meV": null, "electron_polaron_mass_m_e": null, "hole_frohlich_coupling": 1.05, "hole_polaron_binding_meV": 20, "hole_polaron_mass_m_e": 0.69, "mean_longitudinal_polar_phonon_meV": 19}, "ground_state": {"method": "r²SCAN+rVV10", "program": "dft", "energy_above_hull_meV_per_atom": 47, "magnetic_order": "none"}, "notes_on_the_results": {"notes": ["ε∞ is 12.64 and ε₀ is 25.5, and 1/ε∞ − 1/ε₀, as a mean over directions, is 0.0366. The longitudinal polar modes that screen most lie between 12 and 26 meV.", "Electrons, at a point near k = (0.48, 0.05, 0.44): the conductivity mass is 0.26, and α uses ⟨√m⟩² = 0.31. Summed over the polar modes, α is 0.54, and with a mean phonon of 19 meV the length √(ħ/2mω) is 25.4 Å. The polaron is bound by 10.3 meV, and its mass is 0.29. With the band's anisotropy, the coupling adds to the polaron's mass, to first order, as α = 0.76 would in a round band. By direction and band, the masses run from about 0.11 to 1.0 or more, so one mass stands for them only roughly. None of these numbers for the electrons counts as a value, since in r²SCAN+rVV10 another valley at the zone-boundary point k = (0, 0.5, 0.5), or a flat stretch of the band, lies within 0.05 eV of their edge, and the model leaves that out.", "Holes, at the zone-boundary point k = (0.5, 0, 0): the conductivity mass is 0.52, and α uses ⟨√m⟩² = 1.0. Summed over the polar modes, α is 1.05, and with a mean phonon of 19 meV the length √(ħ/2mω) is 14.1 Å. The polaron is bound by 19.8 meV, and its mass is 0.69. With the band's anisotropy, the coupling adds to the polaron's mass, to first order, as α = 1.50 would in a round band. By direction and band, the masses run from about 0.22 to 5.6 or more, so one mass stands for them only roughly. The band is no ellipsoid, and by a rough estimate its warping could change the polaron's mass by a tenth to a fifth.", "Each band within 0.12 eV of an edge is calculated out to 0.4 Å⁻¹ from it, and interpolated smoothly between the calculated directions. The conductivity mass is from the carriers' mean squared speed in those bands, by Boltzmann's weights. Their kT is set to two fifths of the phonons' energy, so that a parabolic band's current would be carried at that energy.", "For the coupling and the range of masses, a band is taken as a parabola in each direction, which understates α and the polaron's mass where it flattens further out. Where it doesn't reach the phonons' energy, the parabola is fitted where it comes nearest to that, and is rough. In the coupling, a split-off band counts by its Boltzmann factor at 300 K, or is left out if it's over 0.04 eV away and flat in some direction. A polaron's mass is the conductivity mass times the factor that Feynman's whole solution gives for the ellipsoid that best fits its band.", "With so narrow a calculated gap, ε∞ and a light band's mass can be far off, and the polarons' values with them."]}, "run_times": {"this_property": ["r²SCAN+rVV10 finite-difference Γ-point phonons with their ground state (4 atoms, 200 k-points): 23 s on 16 vCPUs (AMD EPYC).", "r²SCAN DFPT permittivity and Born charges with their ground state (4 atoms, 200 k-points, 1,144-point k-mesh for the density and further k-points of its own for the field's response): 8.7 min on 4 vCPUs (Intel Xeon Platinum 8375C).", "r²SCAN+rVV10 single point with band energies (4 atoms, 72 k-points, bands at 393 k-points): 14 s on 16 vCPUs (Intel Xeon).", "r²SCAN+rVV10 single point with band energies, 4 runs (4 atoms, 72 k-points): from 5 s (bands at 15 k-points) to 8 s (bands at 105 k-points) on 4 vCPUs (AMD EPYC), summing to 24 s.", "r²SCAN+rVV10 single point with band energies (4 atoms, 72 k-points, bands at 169 k-points): 21 s on 4 vCPUs (Intel Xeon).", "Together these used 48 vCPU-minutes."]}}